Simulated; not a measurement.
{"series": "on bare TiN(100): HfCl₄ loses one Cl after another, the first as it arrives from the gas", "what_changes": "the number of ligands already lost", "about": "These values are gathered from the members' own records, and the series may have further members that aren't given here. A pair of members is compared in the methods that have both. The methods disagree on it if two put it in opposite orders, each by more than any stated margin, and it's otherwise too close to tell if one is within that margin. Signs are counted likewise. A percentage is null where the mean size is within the margin. Agreement between methods doesn't show that they're right.", "quantities": [{"quantity": "the barrier from the lowest earlier minimum on the surface to the saddle, in eV", "methods_and_checks": [{"for": ["0"], "about": "Plane-wave PAW DFT on slabs in the DFT code, with no zero-point terms. A learned potential proposed the structures, r²SCAN+rVV10 converged them, and any other method is a single point on those. This sort of step missed our check against measurements. Against 10 barriers from the gas to the dissociation of H₂, CH₄ and NH₃ on elemental metals, derived from experiments, r²SCAN+rVV10 was off by 0.34 eV on average (55% of their mean size), and too low in 9. Of 24 differences over 0.3 eV between those cases, r²SCAN+rVV10 had the right sign in 24, and was off by 0.26 eV (35%) on average. Most of the references are for a rigid face, where ours relaxes. That of H₂ on Ru is on the way in from the gas, where ours is a later saddle. No precursor was checked. RPBE has no dispersion term, so can put a state that dispersion binds, as it does a large adsorbed molecule, far too high. The methods' agreement is therefore also counted without it."}, {"for": ["1"], "about": "Plane-wave PAW DFT on slabs in the DFT code, with no zero-point terms. A learned potential proposed the structures, r²SCAN+rVV10 converged them, and any other method is a single point on those. This sort of step hasn't been checked against measurements. Where 17 of our saddles' energies from the gas were set against experiments, mostly for small molecules on silicon and metals, r²SCAN+rVV10 was off by 0.38 eV on average (70% of their mean size), and too low in 16. On the same structures the error was 0.30 eV (55%) in rev-vdW-DF2, 0.28 eV (51%) in RPBE. RPBE has no dispersion term, so can put a state that dispersion binds, as it does a large adsorbed molecule, far too high. The methods' agreement is therefore also counted without it."}], "members": [{"member": "0", "note": "Its own record lists a doubt. The program warned of one of its states in rev-vdW-DF2 and RPBE.", "r²SCAN+rVV10": 1.63, "rev-vdW-DF2": 1.52, "RPBE": 1.42}, {"member": "1", "note": "Its own record lists a doubt. The program warned of one of its states in rev-vdW-DF2 and RPBE.", "r²SCAN+rVV10": 1.06, "rev-vdW-DF2": 1.1, "RPBE": 1.18}], "agreement": {"margin": 0.03, "all methods but RPBE": {"on_each_member's_sign": {"agree": 2, "disagree": 0}, "on_each_pair's_order": {"agree": 1, "disagree": 0}}, "all methods": {"on_each_member's_sign": {"agree": 2, "disagree": 0}, "on_each_pair's_order": {"agree": 1, "disagree": 0}}, "rev-vdW-DF2 against r²SCAN+rVV10": {"on_each_member's_sign": {"agree": 2, "disagree": 0}, "on_each_pair's_order": {"agree": 1, "disagree": 0}, "mean_difference": -0.035, "mean_absolute_difference_as_percent_of_the_mean_size": 5.6, "mean_absolute_difference_in_changes_between_members_as_percent_of_their_mean_size": 26.3}, "RPBE against r²SCAN+rVV10": {"on_each_member's_sign": {"agree": 2, "disagree": 0}, "on_each_pair's_order": {"agree": 1, "disagree": 0}, "mean_difference": -0.045, "mean_absolute_difference_as_percent_of_the_mean_size": 12.3, "mean_absolute_difference_in_changes_between_members_as_percent_of_their_mean_size": 57.9}}}, {"quantity": "the largest rise on the whole way from the reactants to the products, any desorption included, in eV", "methods_and_checks": [{"for": ["0"], "about": "Plane-wave PAW DFT on slabs in the DFT code, with no zero-point terms. A learned potential proposed the structures, r²SCAN+rVV10 converged them, and any other method is a single point on those. This sort of step missed our check against measurements. Against 10 barriers from the gas to the dissociation of H₂, CH₄ and NH₃ on elemental metals, derived from experiments, r²SCAN+rVV10 was off by 0.34 eV on average (55% of their mean size), and too low in 9. Of 24 differences over 0.3 eV between those cases, r²SCAN+rVV10 had the right sign in 24, and was off by 0.26 eV (35%) on average. Most of the references are for a rigid face, where ours relaxes. That of H₂ on Ru is on the way in from the gas, where ours is a later saddle. No precursor was checked. RPBE has no dispersion term, so can put a state that dispersion binds, as it does a large adsorbed molecule, far too high. The methods' agreement is therefore also counted without it."}, {"for": ["1"], "about": "Plane-wave PAW DFT on slabs in the DFT code, with no zero-point terms. A learned potential proposed the structures, r²SCAN+rVV10 converged them, and any other method is a single point on those. This sort of step hasn't been checked against measurements. Where 17 of our saddles' energies from the gas were set against experiments, mostly for small molecules on silicon and metals, r²SCAN+rVV10 was off by 0.38 eV on average (70% of their mean size), and too low in 16. On the same structures the error was 0.30 eV (55%) in rev-vdW-DF2, 0.28 eV (51%) in RPBE. RPBE has no dispersion term, so can put a state that dispersion binds, as it does a large adsorbed molecule, far too high. The methods' agreement is therefore also counted without it."}], "members": [{"member": "0", "note": "Its own record lists a doubt. The program warned of one of its states in rev-vdW-DF2 and RPBE.", "r²SCAN+rVV10": 1.63, "rev-vdW-DF2": 1.52, "RPBE": 1.42}, {"member": "1", "note": "Its own record lists a doubt. The program warned of one of its states in rev-vdW-DF2 and RPBE.", "r²SCAN+rVV10": 1.06, "rev-vdW-DF2": 1.1, "RPBE": 1.18}], "agreement": {"margin": 0.03, "all methods but RPBE": {"on_each_member's_sign": {"agree": 2, "disagree": 0}, "on_each_pair's_order": {"agree": 1, "disagree": 0}}, "all methods": {"on_each_member's_sign": {"agree": 2, "disagree": 0}, "on_each_pair's_order": {"agree": 1, "disagree": 0}}, "rev-vdW-DF2 against r²SCAN+rVV10": {"on_each_member's_sign": {"agree": 2, "disagree": 0}, "on_each_pair's_order": {"agree": 1, "disagree": 0}, "mean_difference": -0.035, "mean_absolute_difference_as_percent_of_the_mean_size": 5.6, "mean_absolute_difference_in_changes_between_members_as_percent_of_their_mean_size": 26.3}, "RPBE against r²SCAN+rVV10": {"on_each_member's_sign": {"agree": 2, "disagree": 0}, "on_each_pair's_order": {"agree": 1, "disagree": 0}, "mean_difference": -0.045, "mean_absolute_difference_as_percent_of_the_mean_size": 12.3, "mean_absolute_difference_in_changes_between_members_as_percent_of_their_mean_size": 57.9}}}, {"quantity": "the reaction energy, in eV", "methods_and_checks": [{"for": ["0"], "about": "Plane-wave PAW DFT on slabs in the DFT code, with no zero-point terms. A learned potential proposed the structures, r²SCAN+rVV10 converged them, and any other method is a single point on those. This sort of step missed our check against measurements. Against 10 barriers from the gas to the dissociation of H₂, CH₄ and NH₃ on elemental metals, derived from experiments, r²SCAN+rVV10 was off by 0.34 eV on average (55% of their mean size), and too low in 9. Of 24 differences over 0.3 eV between those cases, r²SCAN+rVV10 had the right sign in 24, and was off by 0.26 eV (35%) on average. Most of the references are for a rigid face, where ours relaxes. That of H₂ on Ru is on the way in from the gas, where ours is a later saddle. No precursor was checked. RPBE has no dispersion term, so can put a state that dispersion binds, as it does a large adsorbed molecule, far too high. The methods' agreement is therefore also counted without it."}, {"for": ["1"], "about": "Plane-wave PAW DFT on slabs in the DFT code, with no zero-point terms. A learned potential proposed the structures, r²SCAN+rVV10 converged them, and any other method is a single point on those. This sort of step hasn't been checked against measurements. Where 17 of our saddles' energies from the gas were set against experiments, mostly for small molecules on silicon and metals, r²SCAN+rVV10 was off by 0.38 eV on average (70% of their mean size), and too low in 16. On the same structures the error was 0.30 eV (55%) in rev-vdW-DF2, 0.28 eV (51%) in RPBE. RPBE has no dispersion term, so can put a state that dispersion binds, as it does a large adsorbed molecule, far too high. The methods' agreement is therefore also counted without it."}], "members": [{"member": "0", "note": "Its own record lists a doubt. The program warned of one of its states in rev-vdW-DF2 and RPBE.", "r²SCAN+rVV10": -2.15, "rev-vdW-DF2": -1.76, "RPBE": -0.08}, {"member": "1", "note": "Its own record lists a doubt. The program warned of one of its states in rev-vdW-DF2 and RPBE.", "r²SCAN+rVV10": 0.72, "rev-vdW-DF2": 0.8, "RPBE": 0.77}], "agreement": {"margin": 0.03, "all methods but RPBE": {"on_each_member's_sign": {"agree": 2, "disagree": 0}, "on_each_pair's_order": {"agree": 1, "disagree": 0}}, "all methods": {"on_each_member's_sign": {"agree": 2, "disagree": 0}, "on_each_pair's_order": {"agree": 1, "disagree": 0}}, "rev-vdW-DF2 against r²SCAN+rVV10": {"on_each_member's_sign": {"agree": 2, "disagree": 0}, "on_each_pair's_order": {"agree": 1, "disagree": 0}, "mean_difference": 0.235, "mean_absolute_difference_as_percent_of_the_mean_size": 16.4, "mean_absolute_difference_in_changes_between_members_as_percent_of_their_mean_size": 10.8}, "RPBE against r²SCAN+rVV10": {"on_each_member's_sign": {"agree": 2, "disagree": 0}, "on_each_pair's_order": {"agree": 1, "disagree": 0}, "mean_difference": 1.06, "mean_absolute_difference_as_percent_of_the_mean_size": 73.9, "mean_absolute_difference_in_changes_between_members_as_percent_of_their_mean_size": 70.4}}}]}